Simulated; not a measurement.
{"film": "amorphous In–Ga–Zn oxide (In:Ga:Zn = 3:1:1)", "defect": "one H in an oxygen vacancy", "method": "Plane-wave PAW DFT in VASP 6.6.1, with the potentials In_d, Ga_d_GW, Zn, O and H, at 450 eV, in a periodic amorphous cell of about 72 metal atoms, made self-consistent at the one k-point (¼, ¼, ¼). Each run begins with a rough one in PBEsol, which in a charged cell gives a BRMIX warning, as it starts from neutral atoms. Every run is a single point at a structure that r²SCAN relaxed in our DFT code, in a cell that a learned potential had quenched. A defect's structure is a minimum from a search about one site. It needn't be the lowest there, nor its charge the stable one. The cell has one defect for about 100 O, and a uniform background cancels any charge. Its O are matched to the perfect film's by the least movement, which also names any vacant site, and a distance from the defect is from the nearest of that site and its H. r²SCAN and LAK are meta-GGAs, and HSE06 is a screened hybrid. A quadrupole coupling, as NMR sees it, is C_Q = eQV_zz/h, where V_zz is the largest principal value in size of the electric field gradient at the nucleus, with the atoms at rest and no spin. η is that tensor's asymmetry, from 0 to 1, and near 1 the sign of C_Q means little. Q is 2.85783 for ²H, −25.58 for ¹⁷O, 772 for ¹¹⁵In, 107 for ⁷¹Ga and 122 for ⁶⁷Zn, in mb (Pyykkö, Mol. Phys. 116, 1328, 2018), the last good to 8%. The cores are frozen, so their polarisation is left out. The atoms described are any H, any hydroxyl's O, the nearest metal to any H on metal and, where electrons are trapped, the nearby metal or pair of metals whose spheres gain most s electrons in r²SCAN. Beside an H, those must also match the metals that hold the electrons in our DFT code. If that leaves no O or no metal, the most changed one is added, which is that within 4 Å whose 1s level the defect moves most, up or down. In, Ga and Zn count as bonded to O within 2.65, 2.35 and 2.5 Å, and to H within 2.45, 2.2 and 2.25, and H to O within 1.3.", "film's_making": "The film is modelled by 8 cubic, periodic and stoichiometric cells of 168 atoms, with no surface and no hydrogen of their own. A learned potential cooled each from a melt, at 10 K/ps from 1,900 to 700 K, at no pressure. r²SCAN relaxed the cells to zero pressure, though a cube keeps a shear stress of about 1 GPa, and aged them: it put a vacancy (neutral, and +2) or a proton at each O, or a hydride beside each metal atom, relaxed, undid that and relaxed again, and kept any form that was over 0.04 eV lower with no O–O or metal–metal bond. A wider search can still find lower ones. A sputtered or ALD film isn't made so, and its structure may differ.", "known_errors": "Against PySCF's r²SCAN with all electrons in 11 small molecules, the gradients at In, Ga and Zn were on average 10 to 12% too small with the usual potentials, and 2 to 4% with semicore ones, which free the next s and p shells. With either they were about 4% too small at O, and 3% too large at H. In four cells of amorphous InGaZnO₄, semicore potentials raised In's by 10%, Ga's by 9% and Zn's by 4%. No value here is corrected for that. In five defects' cells with the usual potentials, a cutoff of 600 eV or four k-points moved an element's in r²SCAN by under 1% on average. No larger cell was tried, and no second code has repeated a film.", "lab_check": "Against seven measured couplings of Zn, Ga and O in crystalline oxides and hydroxides, r²SCAN's median miss was 20%, which misses our bar of 15%, LAK's 20% and HSE06's 18%. r²SCAN's were 20 to 26% too small at three Ga, 43% at the one Zn, and up to 17% too large at three O. With semicore potentials, which we tried afterwards, its median miss was 18%. We found none at In or H, or in a film.", "series": "Quadrupole couplings: single H atoms in oxygen vacancies in amorphous In–Ga–Zn oxide (In:Ga:Zn = 3:1:1)", "cell": {"name": "cell 2, site 106", "atoms_with_no_defect": "In42 Ga14 Zn14 O98", "side_Å": 12.91, "film's_density_g/cm³": 6.27}, "charge": "+1", "hydrogen_is": "H on metal", "metals_about_the_vacant_site_in_the_perfect_film": "In3", "atoms_within_4_Å_of_the_defect_or_described_below,_by_their_numbers_in_this_cell,_xyz_in_Å": "the vacant site: 0.13 0.13 -0.09; H 167: 0.00 0.00 0.00; In 29: 0.97 -0.77 1.46; In 13: -1.53 -0.76 -0.99; In 33: 0.17 2.15 -0.99; O 153: -1.67 1.19 -1.79; O 164: -0.10 -1.34 -2.44; O 99: 2.86 -0.34 0.59; O 71: -0.83 -0.80 2.61; O 83: 1.43 1.33 -2.33; O 94: -2.91 0.38 0.21; O 98: -0.63 2.84 0.75; O 110: 1.39 1.28 2.39; O 163: 1.44 -2.65 0.46; O 162: 2.28 2.51 -0.03; In 9: 3.10 0.74 -1.24; O 119: -1.81 -2.74 -0.13; Zn 63: -1.64 -2.40 1.77; Ga 53: 0.49 2.85 2.23; In 35: 1.37 -2.73 -2.07; O 86: 2.84 -1.06 -2.69", "nuclei": [{"nucleus": "²H of atom 167", "is": "an H on metal", "neighbours_(and_how_many_O_each_metal_has)": "In at 1.91 Å (5 O), In at 1.98 Å (5 O), In at 2.38 Å (5 O); nearest O at 2.73 and 2.79 Å", "C_Q_MHz": {"r²SCAN": 0.045, "LAK": 0.047, "HSE06": 0.046}, "η": {"r²SCAN": 0.68, "LAK": 0.68, "HSE06": 0.7}}, {"nucleus": "¹⁷O of atom 83", "is": "the most changed O within 4 Å", "neighbours_(and_how_many_O_each_metal_has)": "In at 2.01 Å (5 O), In at 2.06 Å (5 O), In at 2.08 Å (6 O)", "from_the_defect_Å": 2.86, "in_the_perfect_film": "In at 2.05 Å (6 O), In at 2.07 Å (5 O), In at 2.09 Å (6 O)", "moved_from_there_Å": 0.22, "in_the_perfect_film_in_r²SCAN": {"C_Q_MHz": 3.58, "η": 0.55}, "C_Q_MHz": {"r²SCAN": 4.47, "LAK": 4.03, "HSE06": 4.77}, "η": {"r²SCAN": 0.7, "LAK": 0.7, "HSE06": 0.69}}, {"nucleus": "¹¹⁵In of atom 29", "is": "the nearest metal to an H on metal", "neighbours": "O at 2.13, 2.14, 2.18, 2.22 and 2.29 Å; H at 1.91 Å; nearest metal Zn at 3.09 Å", "from_the_defect_Å": 1.91, "in_the_perfect_film": "O at 2.03, 2.15, 2.18, 2.21, 2.22 and 2.29 Å; nearest metal Zn at 3.10 Å", "moved_from_there_Å": 0.07, "in_the_perfect_film_in_r²SCAN": {"C_Q_MHz": 193, "η": 0.28}, "C_Q_MHz": {"r²SCAN": -174, "LAK": -172, "HSE06": -186}, "η": {"r²SCAN": 0.43, "LAK": 0.44, "HSE06": 0.39}}], "other_atoms_within_4_Å": {"columns": "the atom (and its neighbours), its distance from the defect in Å, C_Q in MHz in the perfect film in r²SCAN, the same here in r²SCAN, LAK and HSE06, and η here in r²SCAN", "rows": ["In 13 (5 O and 1 H, was 6 O) 1.98 83 163 162 172 0.62", "In 33 (5 O and 1 H, was 6 O) 2.22 269 -339 -340 -357 0.75", "O 153 (In3Ga) 2.70 2.02 1.72 1.61 1.85 0.08", "O 164 (In2Ga) 2.79 -3.51 3.73 3.47 3.94 0.74", "O 99 (In4) 2.85 2.94 2.18 2.06 2.33 0.59", "O 71 (In2Zn2) 2.86 -3.31 -3.52 -3.31 -3.72 0.84", "O 94 (InGa2) 2.94 3.75 4.28 4.01 4.47 0.42", "O 98 (In2Ga, was In2GaZn) 2.94 2.74 3.69 3.41 3.94 0.87", "O 110 (In3Ga) 3.01 -3.19 -2.86 -2.74 -2.92 0.17", "O 163 (In4) 3.05 1.31 1.56 1.49 1.60 0.53", "O 162 (In3Zn) 3.21 1.69 2.14 2.05 2.18 0.14", "In 9 (6 O) 3.24 181 209 207 220 0.38", "O 119 (In3Zn) 3.28 3.57 3.50 3.28 3.69 0.49", "Zn 63 (4 O) 3.40 22.0 21.4 21.7 21.5 0.43", "Ga 53 (4 O) 3.59 -20.5 -18.1 -18.3 -18.9 0.29", "In 35 (6 O) 3.69 -288 -287 -286 -303 0.31", "O 86 (In4) 3.93 2.40 2.64 2.58 2.67 0.24"]}, "run_times": ["r²SCAN ground state, with core levels and field gradients, in VASP, 2 runs (168 atoms): 664 to 975 s each on 16 vCPUs (AMD EPYC).", "LAK ground state, with core levels and field gradients, in VASP (168 atoms): 865 s on 16 vCPUs (AMD EPYC).", "HSE06 ground state, with core levels and field gradients, in VASP (168 atoms): 2,979 s on 16 vCPUs (Intel Xeon)."]}